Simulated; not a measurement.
{"formula": "Na3VO3S", "space_group": "R3c", "property": "refractive index and optical absorption", "method": {"name": "r²SCAN by independent particles, moved to HSE06's gap, without excitons, local fields, phonons or spin–orbit coupling", "program": "dft", "known_error": "In our tests on 54 crystals with direct gaps over 1.2 eV, it missed the refractive index measured below the gap by 3% on average, while Abbe numbers were about a quarter too high, and absorption near the edge was often only half the measured."}, "notes": ["The onsets share the error of HSE06's gap. In our tests on 35 oxides of early transition metals to which it gave over 4 eV, HSE06's gap was always wider than the measured one, mostly an edge of absorption, by 1.0 eV on average.", "The remaining notes are on the crystal's structure and ground state.", "In a chromate or an alkali metal's vanadate, the gap in r²SCAN can be too wide, as four were by 15 to 23% in our tests."], "structure": {"cell": {"a": 8.51, "c": 12.164}, "sites": [["Na", "18b", -0.0003, 0.309, 0], ["V", "6a", 0, 0, 0.2176], ["O", "18b", 0.0002, 0.1888, 0.1742], ["S", "6a", 0, 0, 0.4009]], "relaxed_in": "r²SCAN", "starting_structure": "a calculated one from the Materials Project"}, "values": {"refractive_index_at_long_wavelengths": 1.88, "electronic_permittivity": 3.53, "refractive_index_at_589_nm": 1.94, "refractive_index_at_589_nm_by_polarisation": {"across c": 1.89, "along c": 2.03}, "birefringence_at_long_wavelengths": 0.103, "birefringence_at_589_nm": 0.142, "abbe_number": 19, "onset_of_direct_absorption_at_1_per_μm_eV": 4.37, "onset_above_band_gap_eV": 0.0, "onset_of_direct_absorption_at_10_per_μm_eV": 4.42, "direct_absorption_at_589_nm_per_μm": 0, "efficiency_of_an_ideal_solar_cell_0.5_μm_thick_by_direct_absorption_percent": 0.0}, "ground_state": {"method": "r²SCAN", "program": "dft", "energy_above_hull_meV_per_atom": 0, "magnetic_order": "none"}, "notes_on_the_results": {"notes": ["Every transition is moved up by 0.98 eV, which makes the least direct gap 4.37 eV, as in HSE06. That is also its band gap.", "The transition across r²SCAN's least direct gap, at Γ, is weak: its Kane energy 2|p|²/m is 0.54 eV, as a mean over polarisations (0.03 across c and 1.6 along c). Several states lie at each end, and the Kane energy is summed over those at one end. The first transition at that point whose mean Kane energy is 1 eV or more lies 1.96 eV higher. But absorption is strong just above that gap, so the transition across the least direct gap doesn't describe the edge.", "The polarisations' onsets lie close together: their spread, from where one reaches 1 per μm to where all do, is 0.03 eV.", "Up to 11 eV, the mean ε₂, smoothed, has 6 peaks, of which the lowest in energy and the most prominent are 5.2 at 4.6 eV, 8.8 at 6.6 eV, 4.6 at 7.3 eV and 5.2 at 9.1 eV."]}, "run_times": {"this_property": ["HSE06 single point with band energies (16 atoms, 3×3×3 k-mesh, bands at 5 k-points): 32 s on 16 vCPUs (AMD EPYC).", "r²SCAN single point with independent-particle optics, 2 runs (16 atoms, 80 k-points): 22 s (1 k-point for the optics, 37 empty bands) and 5.2 min (63 empty bands) on 4 vCPUs (AMD EPYC).", "Together these used 31 vCPU-minutes."]}}